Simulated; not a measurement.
{"formula": "ZrFeAs2", "space_group": "P4/nmm", "property": "relaxed structure and formation energy", "method": {"name": "r²SCAN", "program": "dft", "known_error": "On magnetic metals in our tests, it missed measured formation enthalpies by 0.08 eV per atom and volumes by 2% on average. Its competing phases and elements may have used any of our builds. Put on one zero, their energies agreed within 0.13 meV per atom in nine of ten, but about one magnetic run in fifty ended in another state."}, "notes": ["A learned potential took the relaxation's first steps, and DFT finished it. No distortion of lower symmetry was looked for, except any that an order of spins or orbitals brings, so the crystal may be unstable against one.", "The hull is built from a list of measured and predicted phases of these elements, in the same method. Most of those were relaxed by a learned potential and then loosely by DFT, which in a few left the potential's cell as it was.", "In our tests the cohesive energies of 22 transition metals missed by 0.4 eV per atom on average, and a compound carries its elements' errors in proportion.", "The states at the Fermi level are averaged over about 0.1 eV.", "A label such as As1 counts that element's sites, in the structure's order.", "Our list of phases has no other structure of this formula, so none was compared.", "r²SCAN puts the magnetic metals Cr, Fe and Co too low in energy beside many of their compounds, so one that has been made can seem unstable, most of all where that element is among its competing phases. In our tests, the formation energies of CoSb, Co₂P, Zr₂Co, HfCo₂, FeGe, FeSi and Cr₃Si lay about 0.1 to 0.2 eV per atom above measured ones, but those of Pt's alloys with Cr or Fe (CrPt₃, FePt, FePt₃ and Fe₃Pt) lay about as far below.", "In square sheets of Fe in tetrahedra, r²SCAN gives moments that are too large, and often a gap. Real crystals with such sheets are mostly metals, with smaller moments or, as in FeSe and LiFeAs, no magnetic order.", "r²SCAN can give a metal moments that are too large, or that the real one lacks, and can choose the wrong order."], "structure": {"origin_choice": 2, "cell": {"a": 3.743, "c": 9.641}, "sites": [["Zr", "2c", 0.25, 0.25, 0.2778], ["Fe", "2a", 0.75, 0.25, 0], ["As", "2b", 0.75, 0.25, 0.5], ["As", "2c", 0.25, 0.25, 0.824]], "relaxed_in": "r²SCAN", "before_relaxation": {"source": "a calculated one from the Alexandria database", "space_group": "P4/nmm", "origin_choice": 2, "cell": {"a": 3.862, "c": 8.848}, "sites": [["Zr", "2c", 0.25, 0.25, 0.2557], ["Fe", "2a", 0.75, 0.25, 0], ["As", "2b", 0.75, 0.25, 0.5], ["As", "2c", 0.25, 0.25, 0.8509]]}}, "values": {"formation_energy_eV_per_atom": -0.687, "energy_above_hull_meV_per_atom": 35, "cohesive_energy_eV_per_atom": 4.71, "band_gap_eV": 0.0, "states_at_fermi_level_per_eV_per_atom": 0.44, "unenhanced_sommerfeld_coefficient_mJ_per_K2_per_mol_of_atoms": 1.05, "density_g_per_cm3": 7.3, "volume_Å3_per_atom": 16.89, "magnetic_order": "antiferromagnetic", "kind_of_order_is_decided_in_this_method": true, "net_moment_μB_per_formula_unit": 0.0, "dimensions_of_bonding": 3, "is_polar": false, "nearest_neighbours_Å": {"Fe–As": 2.53, "As–As": 2.65, "Zr–As": 2.82}, "neighbours": {"Zr": "8 As (4 at 2.82 and 4 at 2.84 Å), 4 Fe at 3.27 Å and 4 Zr at 3.74 Å", "Fe": "4 As at 2.53 Å, 4 Fe at 2.65 Å and 4 Zr at 3.27 Å [FeAs₄ tetrahedron, angles 96 to 117°]", "As1": "4 As at 2.65 Å and 4 Zr at 2.84 Å", "As2": "4 Fe at 2.53 Å and 4 Zr at 2.82 Å"}, "lowest_mixture_of_other_formulas": [{"formula": "ZrAs2", "space_group": "Pnma", "share_of_atoms": 0.696, "formation_energy_eV_per_atom": -0.959, "structure_is_from": "the Materials Project"}, {"formula": "Fe14As", "space_group": "P-1", "share_of_atoms": 0.268, "formation_energy_eV_per_atom": -0.029, "structure_is_from": "our own calculations"}, {"formula": "ZrAs", "space_group": "P6_3/mmc", "share_of_atoms": 0.036, "formation_energy_eV_per_atom": -1.332, "structure_is_from": "the Materials Project"}], "energy_above_that_mixture_meV_per_atom": 35}, "notes_on_the_results": {"notes": ["Through its 8 As, Zr shares faces with 4 Zr, edges with 4 Zr and 4 Fe, and corners with 4 Zr and 8 Fe. Through its 4 As, Fe shares edges with 4 Zr and 4 Fe, and corners with 8 Zr and 4 Fe (Fe–As–Fe 96°).", "The formation energy is relative to ω-Zr (lower in r²SCAN than its usual form), ferromagnetic bcc Fe and black As (not its usual form)."]}, "run_times": {"relaxation_and_ground_state": ["The learned potential PET-OMat, first guess at the structure, which DFT may not use (8 atoms): 10 s on 4 vCPUs (AMD EPYC).", "r²SCAN single point, 16 runs: from 9 s (8 atoms, 324 k-points, light settings) to 36 s (16 atoms, 162 k-points, spin-polarised, light settings) on 4 vCPUs (AMD EPYC), summing to 5.1 min.", "r²SCAN single point, 12 runs (spin-polarised): from 12 s (16 atoms, 200 k-points, light settings) to 60 s (32 atoms, 168 k-points) on 16 vCPUs, summing to 4.6 min.", "r²SCAN relaxation, 6 runs (spin-polarised): from 8 s (8 atoms, 294 k-points, 2 steps) to 91 s (32 atoms, 72 k-points, 6 steps) on 16 vCPUs (AMD EPYC), summing to 3.5 min.", "r²SCAN relaxation, 2 runs (8 atoms, 294 k-points): 14 s (2 steps) and 23 s (7 steps) on 4 vCPUs (AMD EPYC).", "r²SCAN single point with band energies (16 atoms, 392 k-points, bands at 100 k-points, spin-polarised): 31 s on 16 vCPUs (AMD EPYC).", "Together these used 2.7 vCPU-hours."]}}